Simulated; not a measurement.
{"film": "amorphous InGaZnO₄ of low density (5.24 g/cm³)", "defect": "one added H", "method": "Plane-wave PAW DFT in VASP 6.6.1, with the potentials In_d, Ga_d_GW, Zn, O and H, at 450 eV, in a periodic amorphous cell of about 72 metal atoms, made self-consistent at the one k-point (¼, ¼, ¼). Each run begins with a rough one in PBEsol, which in a charged cell gives a BRMIX warning, as it starts from neutral atoms. Every run is a single point at a structure that r²SCAN relaxed in our DFT code, in a cell that a learned potential had quenched. A defect's structure is a minimum from a search about one site. It needn't be the lowest there, nor its charge the stable one. The cell has one defect for about 100 O, and a uniform background cancels any charge. Its O are matched to the perfect film's by the least movement, which also names any vacant site, and a distance from the defect is from the nearest of that site and its H. r²SCAN and LAK are meta-GGAs, and HSE06 is a screened hybrid. A shift is a core electron's binding energy, as XPS sees it, less its element's mean in the perfect cell. An initial-state shift has no hole, and is that of the depth of r²SCAN's 1s level, for the metals too. A shift with the hole comes from the cost in total energy of taking an electron from one atom's O 1s, In 3d, Ga 2p or Zn 2p shell and out of the cell, while the valence electrons relax, without spin, and the atoms and the other core electrons are held. That cost less the 1s level's depth is set against its mean over eight O, or two atoms of that metal, drawn at random from the perfect cell, and the difference is added to the initial-state shift. A defect's cell is aligned with the perfect one on the levels of the half of the atoms that lie furthest from the defect. The atoms described are any hydroxyl's O, the nearest metal to any H on metal and, where electrons are trapped, the nearby metal or pair of metals whose spheres gain most s electrons in r²SCAN. Beside an H, those must also match the metals that hold the electrons in our DFT code. If that leaves no O or no metal, the most changed one is added, which is that within 4 Å whose 1s level the defect moves most, up or down. In, Ga and Zn count as bonded to O within 2.65, 2.35 and 2.5 Å, and to H within 2.45, 2.2 and 2.25, and H to O within 1.3.", "film's_making": "The film is modelled by 8 cubic, periodic and stoichiometric cells of 168 atoms, with no surface and no hydrogen of their own. A learned potential cooled each from a melt, at 10 K/ps from 1,900 to 700 K, in a swollen box that it then released, which left it less dense, with wider voids. r²SCAN relaxed the cells to zero pressure, though a cube keeps a shear stress of about 1 GPa, and aged them: it put a vacancy (neutral, and +2) or a proton at each O, or a hydride beside each metal atom, relaxed, undid that and relaxed again, and kept any form that was over 0.04 eV lower with no O–O or metal–metal bond. A wider search can still find lower ones. A sputtered or ALD film isn't made so, and its structure may differ.", "known_errors": "An initial-state shift can have the wrong sign beside a defect: in our first 450 or so defects, r²SCAN's hole added 0.4 to 1.0 eV at a hydroxyl, and took 0.3 to 1.0 eV from a metal with trapped electrons, 0.2 ± 0.1 from a hydride's metal and 0.1 ± 0.2 from an O beside a vacancy. Beside a charged defect that was alone, with no free carriers, the shifts would be roughly 0.2 eV higher for each positive charge and lower for each negative one, which can be 100% of them, and that isn't added. The few drawn atoms leave the zero of the shifts with a hole unsure by about 0.04 eV, or 8% of a shift of 0.5 eV. In five defects' cells, a cutoff of 600 eV or four k-points moved r²SCAN's shifts by at most 0.01 eV, or 2% of their mean size. Between gases, such shifts were within about 5% of those of PySCF with all electrons, though each metal had only two or three gases. No larger cell was tried, and no second code has repeated a film.", "lab_check": "Against hydroxyls' measured O 1s shifts in eight crystalline hydroxides and oxyhydroxides, r²SCAN's were 14% (0.16 eV) off on average, mostly too small, which passes our bar of 25%. LAK's and HSE06's were 12% off. In amorphous InGaZnO₄, ZnGa₂O₄ and ZnAl₂O₄, seven separations of O 1s from a metal's line, less the same in that metal's own oxide, were 92% (0.23 eV) off in r²SCAN, which misses that bar, though the sources themselves scatter by 0.1 to 0.3 eV. The shifts of metal–metal bonds in GaSe and InSe had the right sign and were 33% too small, but are too few for a test. No shift at a vacancy or a hydride was checked.", "series": "XPS shifts: added H atoms in amorphous InGaZnO₄ of low density (5.24 g/cm³)", "cell": {"name": "cell 6, site 143", "atoms_with_no_defect": "In24 Ga24 Zn24 O96", "side_Å": 13.49, "film's_density_g/cm³": 5.24}, "charge": "−1", "hydrogen_is": "a hydroxyl", "atoms_within_4_Å_of_the_defect_or_described_below,_by_their_numbers_in_this_cell,_xyz_in_Å": "H 168: 0.00 0.00 0.00; O 143: -0.14 -0.76 -0.62; O 127: 0.16 1.18 1.49; Zn 52: -1.29 0.16 -1.99; Zn 64: 1.82 -1.72 -0.43; Zn 48: -0.79 -2.37 0.56; O 107: 3.05 -0.33 -0.36; In 2: 0.09 -0.26 3.09; O 147: -2.47 1.58 -1.14; O 93: 1.05 -2.83 0.92; O 99: -0.25 1.89 -2.59; Ga 28: 1.54 2.49 1.59; O 126: -1.31 -1.90 2.53; O 133: -2.55 -2.63 -0.06; Zn 67: -1.04 2.54 2.44; Zn 69: -3.51 1.50 0.41; O 120: -3.55 0.16 1.75; Ga 47: 3.43 0.46 -1.96; Zn 49: -3.21 -1.66 1.68", "about_this_form": ["Its H is bonded as at charge +1, and metals nearby trap the two further electrons. Except in Ga-rich films with no In, such forms nearly always lie over their site's form at +1 in HSE06, even with the Fermi level at the conduction edge.", "The film doesn't go back once this defect is undone, so its changes include a lasting rearrangement."], "atoms": [{"line": "O 1s of atom 143", "is": "a hydroxyl's O", "neighbours_(and_how_many_O_each_metal_has)": "Zn at 2.01 Å (4 O), Zn at 2.10 Å (4 O), Zn at 2.19 Å (4 O); H at 0.988 Å", "from_the_defect_Å": 0.99, "in_the_perfect_film": "Zn at 1.94 Å (3 O), In at 2.07 Å (5 O), Zn at 2.07 Å (4 O), Zn at 2.14 Å (4 O)", "moved_from_there_Å": 0.42, "initial-state_shift_in_r²SCAN_eV": 0.42, "of_which_the_change_from_the_perfect_film_eV": 0.4, "shift_with_the_hole_eV": {"r²SCAN": 1.0, "LAK": 1.06, "HSE06": 0.98}}, {"line": "In 3d of atom 2", "is": "a metal with a share of the trapped electrons", "neighbours": "O at 2.15, 2.23 and 2.40 Å; nearest metal Zn at 2.63 Å", "from_the_defect_Å": 3.1, "in_the_perfect_film": "O at 2.01, 2.07, 2.10, 2.21 and 2.51 Å; nearest metal Ga at 2.96 Å", "moved_from_there_Å": 3.82, "s_electrons_gained_in_r²SCAN": 0.24, "initial-state_shift_in_r²SCAN_eV": 0.41, "of_which_the_change_from_the_perfect_film_eV": 0.6, "shift_with_the_hole_eV": {"r²SCAN": -0.06, "LAK": -0.04, "HSE06": -0.1}}], "other_atoms_within_4_Å": {"columns": "the atom (and its neighbours), its distance from the defect in Å, its initial-state shift in r²SCAN, and the change in that from the perfect film, in eV", "rows": ["O 127 (InGaZn) 1.90 -0.25 0.37", "Zn 52 (4 O, was 3 O) 2.38 -0.28 -0.73", "Zn 64 (4 O) 2.54 -0.53 -0.03", "Zn 48 (4 O) 2.56 -0.01 0.38", "O 107 (GaZn2, was InGaZn2) 3.09 -0.56 -0.70", "O 147 (GaZn2, was InGaZn) 3.14 -0.79 -0.25", "O 93 (GaZn2) 3.15 -0.17 0.33", "O 99 (InGaZn, was In2Ga) 3.21 -0.89 -0.54", "Ga 28 (4 O) 3.33 -0.29 0.34", "O 126 (In2Zn2, was InZn2) 3.43 0.14 0.71", "O 133 (GaZn2) 3.67 -0.49 -0.33", "Zn 67 (4 O) 3.67 0.34 0.62", "Zn 69 (4 O) 3.83 -0.52 0.02", "O 120 (InZn2) 3.96 -0.78 0.16", "Ga 47 (4 O) 3.98 -0.28 -0.29", "Zn 49 (4 O, was 3 O) 3.98 -0.30 -0.10"]}, "initial-state_shifts_in_r²SCAN_of_the_cell's_95_O_other_than_a_hydroxyl's": {"mean_change_from_the_perfect_film_of_the_8_within_4_Å_eV": -0.03, "greatest_eV": {"here": 0.98, "at_the_same_sites_in_the_perfect_film": 1.04}, "number_over_+0.8_eV": {"here": 1, "at_the_same_sites_in_the_perfect_film": 4}}, "rough_addition_to_the_shifts_beside_the_defect_if_it_were_alone,_with_no_background_or_free_carriers,_as_a_point_charge_in_the_film's_calculated_static_permittivity_eV": -0.25, "mean_seconds_for_one_hole_on_16_vCPUs,_with_the_last_two_starting_from_r²SCAN's_orbitals": {"the start in PBEsol": 244, "r²SCAN": 420, "LAK": 482, "HSE06": 2445}, "run_times": ["r²SCAN ground state, with core levels and field gradients, in VASP, 2 runs (168 to 169 atoms): 827 to 951 s each on 16 vCPUs (AMD EPYC).", "single points with a core hole in r²SCAN, then LAK, then HSE06, in VASP, 2 runs (169 atoms): 2,779 to 4,408 s each on 16 vCPUs (AMD EPYC, Intel Xeon).", "LAK ground state, with core levels and field gradients, in VASP (169 atoms): 1,042 s on 16 vCPUs (Intel Xeon).", "HSE06 ground state, with core levels and field gradients, in VASP (169 atoms): 4,191 s on 16 vCPUs (AMD EPYC)."]}